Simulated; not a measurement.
{"formula": "Tl3Mn2ScTe6", "space_group": "C2/m", "property": "magnetic ground state among collinear orders", "method": {"name": "r²SCAN+rVV10", "program": "dft", "known_error": "On metals of V to Ni other than oxides and halides in our tests, it told rightly whether a magnet has a net moment or is an antiferromagnet in 82 of 96, made strong magnets' net moments 14% too large on average, and gave moments to 13 of 22 that have no magnetic order. Its competing phases and elements may have used any of our builds. Put on one zero, their energies agreed within 0.13 meV per atom in nine of ten, but about one magnetic run in fifty ended in another state."}, "notes": ["The moments are spins alone, and a site's is that within a sphere whose radius is about 0.4 of its atom's shortest bond.", "A label such as Te1 counts that element's sites, in the structure's order.", "The values with spin–orbit coupling rest on a further run, with no atom moved and the spins started along c. All the others leave it out.", "The polarisation is averaged over about 0.1 eV.", "Moments that are too large can reverse the polarisation's sign, as they do in iron.", "In our tests, without rVV10, r²SCAN made most magnetic metals' net moments too large, a few by over half. A weak moment can be several times too large, and even a large one may not be real."], "caution": "Some of these results are doubtful; see the notes after them.", "structure": {"cell": {"a": 7.274, "b": 12.561, "c": 8.051, "beta": 107.18}, "sites": [["Tl", "2a", 0, 0, 0], ["Tl", "4g", 0, 0.34, 0], ["Mn", "4h", 0, 0.1683, 0.5], ["Sc", "2d", 0, 0.5, 0.5], ["Te", "4i", 0.2239, 0, 0.6984], ["Te", "8j", 0.2378, 0.3292, 0.7046]], "relaxed_in": "r²SCAN+rVV10", "starting_structure": "a calculated one from the Alexandria database"}, "values": {"magnetic_order": "ferromagnetic", "kind_of_order_is_decided_in_this_method": true, "net_moment_μB_per_formula_unit": 8.39, "magnetisation_T": 0.28, "site_moments_μB": {"Mn": 4.23, "Sc": 0.05, "Te1": -0.06, "Te2": -0.07}, "spin_polarisation_at_fermi_level_percent": 82, "with_spin_orbit": {"sizes_of_spin_moments_μB": {"Mn": 4.23}, "net_spin_moment_μB_per_formula_unit": 8.36}, "without_it_on_the_same_k_points": {"sizes_of_spin_moments_μB": {"Mn": 4.22}, "net_spin_moment_μB_per_formula_unit": 8.25}, "list_of_orders": [{"order": "parallel spins", "energy_meV_per_magnetic_atom": 0}, {"order": "spins opposed in none of the Mn–Mn pairs at 4.18 Å, none at 4.22 Å and half at 8.05 Å", "energy_meV_per_magnetic_atom": 32}, {"order": "spins opposed in none of the Mn–Mn pairs at 4.18 Å, all at 4.22 Å and all at 8.05 Å", "energy_meV_per_magnetic_atom": 42}, {"order": "spins opposed in half of the Mn–Mn pairs at 4.18 Å, none at 4.22 Å and all at 8.05 Å", "energy_meV_per_magnetic_atom": 43}, {"order": "spins opposed in all of the Mn–Mn pairs at 4.18 Å, none at 4.22 Å and none at 8.05 Å", "energy_meV_per_magnetic_atom": 60}]}, "ground_state": {"method": "r²SCAN+rVV10", "program": "dft", "energy_above_hull_meV_per_atom": 22}, "notes_on_the_results": {"notes": ["By their coarse meshes of k-points, the list's energies can be several meV off.", "This is the lowest state found from 13 collinear starts. The list's distances and energies, per Mn, are from rougher runs with fewer k-points, on the structure relaxed from parallel spins. With the two compared states relaxed and with the full k-points, the best other state of short period (spins opposed in none of the pairs at 4.18 Å, all at 4.22 Å and all at 8.05 Å) lies 44 meV per Mn higher. An order that turns over less often, as with two layers up and two down, or unevenly, as with one spin in four, lies closer to parallel spins, at +32 meV per Mn in the rougher runs, but isn't counted as the best other state. The list leaves out further states, from +52 up."]}}